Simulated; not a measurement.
{"formula": "Cu", "space_group": "Fm-3m", "property": "dilute substitutional solute", "of": {"solute": "Bi"}, "method": {"name": "r²SCAN supercell, relaxed in a fixed cell and corrected for its strain", "program": "dft", "known_error": "In pure non-magnetic metals, plain r²SCAN missed 22 measured heats of solution by 0.13 eV on average and up to 0.5, 32 changes of volume by 0.6 Å³ and up to 3.8, with transition metals' the worst, and 18 bindings with a vacancy by 0.07 eV and up to 0.2, and all three heats at saturation were 0.3 to 0.7 eV too high."}, "notes": ["One atom of Bi took the place of one of Cu in a supercell of 64 atoms that repeats every 10.1 Å, and the atoms were relaxed in the fixed cell.", "No site between the atoms was calculated. Each relaxation kept its starting symmetry, so a lower form with less would have been missed. Zero-point motion and the entropy of vibrations are left out."], "caution": "Some of these results are doubtful; see the notes after them.", "structure": {"cell": {"a": 3.577}, "sites": [["Cu", "4a", 0, 0, 0]], "relaxed_in": "r²SCAN", "starting_structure": "a measured one from the Crystallography Open Database"}, "values": {"replaces": "Cu", "heat_of_solution_from_its_element_eV": 2.02, "heat_of_solution_at_saturation_eV": 2.02, "change_of_volume_Å3_per_solute_atom": 16.2, "strongest_binding_with_a_neighbouring_vacancy_eV": 0.62}, "ground_state": {"method": "r²SCAN", "program": "dft", "energy_above_hull_meV_per_atom": 0, "magnetic_order": "none"}, "notes_on_the_results": {"notes": ["Its heat of solution is 2.02 eV, counted from rhombohedral Bi (space group R-3m). None of the compounds of Bi that were calculated would form first, so the heat at saturation is the same. The higher that is, the less dissolves.", "Relaxing moves the nearest atoms: 12 Cu by 0.12 Å outwards on average. By the cell's stress and the host's bulk modulus, each atom of Bi would swell the crystal by 16.2 Å³, or 142% of a mean atom's volume. For the fixed cell's strain, 0.12 eV has been taken off its energy there. For so large a misfit, larger cells changed the heats by up to 0.2 eV in our tests. No moment was put on the solute.", "Its binding energy with a vacancy of Cu at 2.53 Å is 0.62 eV, so they attract. There the Bi moves 0.34 Å towards the empty site. That is counted from the solute and the vacancy in cells of their own, with every cell corrected for its strain.", "The remaining notes are on the crystal's structure and ground state.", "Only estimates put some other structures of this formula higher, so one may still be lower. They rest partly on a stored DFT result in the DFT code's r²SCAN+rVV10, shifted by a fit to the scale of the DFT code's r²SCAN, and partly on structures that a learned potential relaxed, and DFT didn't."]}, "run_times": {"this_property": ["Choice of a supercell: 6 s on 16 vCPUs (AMD EPYC).", "r²SCAN single point, 3 runs (1 atom, 24×24×24 k-mesh): 4 to 5 s each on 4 vCPUs (AMD EPYC), summing to 14 s.", "r²SCAN single point, 6 runs: from 27 s (64 atoms, 3×3×3 k-mesh, spin-polarised) to 5.0 min (63 atoms, 6×6×6 k-mesh) on 16 vCPUs (AMD EPYC), summing to 9.2 min.", "r²SCAN relaxation in a fixed cell, 6 runs (3×3×3 k-mesh): from 21 s (64 atoms, 4 steps) to 96 s (63 atoms, 5 steps) on 16 vCPUs (AMD EPYC), summing to 4.4 min.", "Together these used 3.7 vCPU-hours.", "Its runs, timed or not, include those on the perfect crystal, but not any shared ones behind its elements' energies and its competing phases."]}}